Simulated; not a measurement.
{"formula": "SiC", "crystal": "3C-SiC", "space_group": "F-43m", "property": "how much a point defect lowers the lattice thermal conductivity", "of": {"defect": "La on Si's site", "site": "4a (0, 0, 0)", "charge": -1, "unpaired_electrons": 0, "guest's_distance_from_that_site_in_r²SCAN_Å": 0.0, "masses_amu": {"La": 138.9, "Si": 28.1}, "1e20_per_cm3_as_percent_of_the_atoms": 0.1}, "series": ["Defects on Si's site in 3C-SiC, at a charge of −1, as scatterers of heat", "La on Si's site in 3C-SiC, at each charge, as a scatterer of heat", "La on Si's site in different crystals, at a charge of −1, as a scatterer of heat"], "method": {"programs": "VASP 6.6.1 for the forces, phono3py 4.13 for three-phonon scattering and the Boltzmann equation, FourPhonon 1.3 for four-phonon scattering, and our own scripts for the sum over the three lowest branches, isotope scattering (by Tamura's formula), relaxations, force constants and T-matrix", "steps": ["The defect's spin and starting structure were taken from a separate search of ours in VASP, among several structures. By that search's energies in r²SCAN, set against HSE06's band edges, this is its stable charge for Fermi levels from 1.52 to 2.23 eV above the valence-band top, in a gap of 2.23 eV.", "It was relaxed in r²SCAN in supercells of 64 and 216 sites, and from r²SCAN's structure in HSE06 and in PBEsol in 64, each at that method's own lattice constants, in a uniform background charge. Since one k-point can distort a defect in the small supercell, r²SCAN relaxed it there with 4 symmetric ones, and the force that one alone then leaves was taken out of the other two methods' relaxations. Its distances and stretching constants are given for the large supercell in r²SCAN, and for the small one in the other two.", "In each of those, force constants were calculated for the guest and its first neighbours, and for any far-moved or spin-bearing atoms and their neighbours, by moves of ±0.02 Å, with symmetry used for equivalent atoms. HSE06 and PBEsol take the change from the small supercell to the large one from r²SCAN. Further out, to about 8 Å, the change in the force constants comes from the defect's strain and the pure crystal's third-order constants.", "Each phonon's rate of scattering is the T-matrix's, which holds to all orders for one defect in an endless crystal (after Mingo and others, 2010). It's averaged over the defect's orientations, multiplied by the concentration, and added to the phonon's other rates. A rate that is given for a frequency is a weighted mean over the phonons within about 12% of it, each scaled to it as the fourth power (or within about 20% and as the square, for the pure crystal's). So near a sharp resonance it can be far from the rate at that very frequency. Mass and bonds interfere, so their separate parts don't add up to the whole. A resonance here is a frequency at which one scattering channel's phase shift rises through an odd multiple of π/2, where that channel scatters as strongly as it can. It may be sharp or very broad, and is counted only if the shift goes on by at least 0.1π before it falls back. The shifts are found with the crystal's spectrum smoothed over about 0.2% of its highest frequency, so a resonance that needs a sharper feature of that spectrum, such as a flat band's edge, isn't counted. In 200 tests on coarser grids of frequencies and wavevectors, 96% gave the same result within 3%. In the others the lowest resonance moved by up to 60%, or was found on only one grid.", "The pure crystal was relaxed in each method, at 0 K and with no thermal expansion. HSE06's was relaxed in r²SCAN with the hybrid's change in the forces and stress added, as found in a supercell of 64 atoms.", "Its harmonic force constants come from moving each atom by ±0.02 Å, in r²SCAN in a supercell of 216 atoms. HSE06's and PBEsol's are those, plus the method's own difference from r²SCAN in 64 atoms. Each supercell has one k-point, away from Γ, and a cutoff of 420 eV. The dipoles' long-range part has VASP's Born charges in PBEsol, and the electronic permittivity in r²SCAN from our DFT code. It's multiplied by 1.02 in HSE06 and 0.92 in PBEsol, as fitted to their distant force constants.", "Its third- and fourth-order constants were fitted to the forces in small, randomly shaken supercells, in r²SCAN and in PBEsol. HSE06 has no fit of its own. It takes r²SCAN's, with the third order multiplied by 1.02, the ratio of the two methods' cubic forces in one shaken supercell.", "The conductivity is the lattice's alone, with three-phonon, four-phonon and natural isotope scattering, and is a mean over directions unless one is named. Relaxation times were summed over a mesh of 29,791 wavevectors, except in the three lowest branches, which our own script summed over 6,000 distinct ones that crowd towards Γ. There the three- and four-phonon rates are interpolated, with the three-phonon ones near Γ calculated on meshes two and four times as fine. For longer waves than were calculated, both are taken to fall as the square of the frequency. What the full solution of the Boltzmann equation adds to the relaxation times' result was taken from a mesh of 9,261 wavevectors, and the tunnelling between branches was added."], "known_error": "This method missed our pass mark against measurements at 300 K. For 11 impurities that give few free carriers, r²SCAN's added thermal resistivity is typically off by a factor of 1.6, either way, where the mark was 1.5. The worst three are off by 2.5 to 3, and the conductivity itself typically by 22%. Of 21 pairs of their samples that differ clearly, 15 are in the right order. A twelfth impurity gave no result. It's much worse for dopants that give free carriers. For five in Si, 3C-SiC and GaN, the measured added resistivity is typically four times r²SCAN's, and can be far more, probably because the carriers' own scattering is left out. So these values aren't those of a crystal with that many free carriers. The change in the force constants is cut off beyond the nearest atoms, in every method alike. Against r²SCAN's own forces for a frozen sound wave, on ten dopants, that put the bonds' part of the scattering off by about 10% in the middle of the acoustic band, and by a typical factor of 1.5 (2.7 at worst) at the lowest frequencies tested, either way. Against published calculations of 12 defects, r²SCAN's added resistivity is within 40% for nine. For three shallow dopants it's about two to four times smaller than theirs, which we haven't explained."}, "results": {"r²SCAN": {"mean_conductivity_at_300_K_without_free_carriers_W_per_m_K": {"pure": 477, "1e17 per cm³": 473, "1e18 per cm³": 448, "1e19 per cm³": 345, "1e20 per cm³": 150, "1e21 per cm³": 36.0}, "defects_per_cm3_that_lower_it_by": {"a tenth": 1.9e+18, "half": 3.6e+19}, "with_1e20_defects_per_cm3": {"fall_at_300_K_percent": 68, "added_thermal_resistivity_at_300_K_m_K_per_kW": 4.6, "conductivity_at_300_K_with_part_of_the_scattering_W_per_m_K": {"the change of mass alone": 175, "the change of the bonds alone": 197}, "other_conductivities_W_per_m_K": {"at 200 K": {"pure": 921, "with_defects": 182}, "at 400 K": {"pure": 317, "with_defects": 128}, "at 600 K": {"pure": 190, "with_defects": 98.5}, "with boundaries that limit free paths to 20 nm, at 300 K": {"pure": 37.9, "with_defects": 29.9}, "with boundaries that limit free paths to 100 nm, at 300 K": {"pure": 115, "with_defects": 64.5}, "with boundaries that limit free paths to 1000 nm, at 300 K": {"pure": 282, "with_defects": 97.5}}, "below_which_half_of_the_heat_is_carried_by_relaxation_times_at_300_K": {"frequency_THz": {"pure": 5.7}, "free_path_nm": {"pure": 470}}, "mean_scattering_rates_of_phonons_at_300_K_per_ns": {"2 THz": {"by_the_defects": 5.0, "by_their_mass_alone": 1.4, "by_their_bonds_alone": 0.69, "in_the_pure_crystal": 1.9}, "3 THz": {"by_the_defects": 630, "by_their_mass_alone": 13, "by_their_bonds_alone": 4.5, "in_the_pure_crystal": 9.2}, "4 THz": {"by_the_defects": 160, "by_their_mass_alone": 120, "by_their_bonds_alone": 26, "in_the_pure_crystal": 8.1}, "6 THz": {"by_the_defects": 70, "by_their_mass_alone": 240, "by_their_bonds_alone": 370, "in_the_pure_crystal": 25}, "8 THz": {"by_the_defects": 110, "by_their_mass_alone": 74, "by_their_bonds_alone": 150, "in_the_pure_crystal": 28}, "12 THz": {"by_the_defects": 83, "by_their_mass_alone": 60, "by_their_bonds_alone": 54, "in_the_pure_crystal": 100}}}, "lowest_resonance": {"frequency_THz": 3.2}, "the_guest's_neighbours": [{"to": "4 C", "distance_Å": 2.3, "stretching_constant_eV_per_Å2": 10.5}], "Si's_neighbours_in_the_pure_crystal": [{"to": "4 C", "distance_Å": 1.89, "stretching_constant_eV_per_Å2": 10.0}], "principal_stiffnesses_against_moving_that_atom_alone_eV_per_Å2": {"La": [20.0, 20.0, 20.0], "Si in the pure crystal": [26.3, 26.3, 26.3]}}, "HSE06": {"mean_conductivity_at_300_K_without_free_carriers_W_per_m_K": {"pure": 517, "1e17 per cm³": 512, "1e18 per cm³": 485, "1e19 per cm³": 368, "1e20 per cm³": 155, "1e21 per cm³": 36.6}, "defects_per_cm3_that_lower_it_by": {"a tenth": 1.9e+18, "half": 3.3e+19}, "with_1e20_defects_per_cm3": {"fall_at_300_K_percent": 70, "added_thermal_resistivity_at_300_K_m_K_per_kW": 4.5, "conductivity_at_300_K_with_part_of_the_scattering_W_per_m_K": {"the change of mass alone": 182, "the change of the bonds alone": 201}, "other_conductivities_W_per_m_K": {"at 200 K": {"pure": 986, "with_defects": 185}, "at 400 K": {"pure": 344, "with_defects": 133}, "at 600 K": {"pure": 207, "with_defects": 103}, "with boundaries that limit free paths to 20 nm, at 300 K": {"pure": 39.1, "with_defects": 30.7}, "with boundaries that limit free paths to 100 nm, at 300 K": {"pure": 121, "with_defects": 67.1}, "with boundaries that limit free paths to 1000 nm, at 300 K": {"pure": 305, "with_defects": 102}}, "below_which_half_of_the_heat_is_carried_by_relaxation_times_at_300_K": {"frequency_THz": {"pure": 5.8}, "free_path_nm": {"pure": 510}}, "mean_scattering_rates_of_phonons_at_300_K_per_ns": {"2 THz": {"by_the_defects": 5.6, "by_their_mass_alone": 1.4, "by_their_bonds_alone": 0.77, "in_the_pure_crystal": 1.9}, "3 THz": {"by_the_defects": 840, "by_their_mass_alone": 13, "by_their_bonds_alone": 5.3, "in_the_pure_crystal": 8.5}, "4 THz": {"by_the_defects": 140, "by_their_mass_alone": 120, "by_their_bonds_alone": 33, "in_the_pure_crystal": 7.4}, "6 THz": {"by_the_defects": 69, "by_their_mass_alone": 240, "by_their_bonds_alone": 370, "in_the_pure_crystal": 22}, "8 THz": {"by_the_defects": 110, "by_their_mass_alone": 75, "by_their_bonds_alone": 150, "in_the_pure_crystal": 28}, "12 THz": {"by_the_defects": 84, "by_their_mass_alone": 61, "by_their_bonds_alone": 55, "in_the_pure_crystal": 91}}}, "lowest_resonance": {"frequency_THz": 3.1}, "the_guest's_neighbours": [{"to": "4 C", "distance_Å": 2.27, "stretching_constant_eV_per_Å2": 11.5}], "Si's_neighbours_in_the_pure_crystal": [{"to": "4 C", "distance_Å": 1.88, "stretching_constant_eV_per_Å2": 10.5}], "principal_stiffnesses_against_moving_that_atom_alone_eV_per_Å2": {"La": [20.4, 20.4, 20.4], "Si in the pure crystal": [27.0, 27.0, 27.0]}}, "PBEsol": {"mean_conductivity_at_300_K_without_free_carriers_W_per_m_K": {"pure": 463, "1e17 per cm³": 459, "1e18 per cm³": 435, "1e19 per cm³": 334, "1e20 per cm³": 144, "1e21 per cm³": 34.5}, "defects_per_cm3_that_lower_it_by": {"a tenth": 2e+18, "half": 3.5e+19}, "with_1e20_defects_per_cm3": {"fall_at_300_K_percent": 69, "added_thermal_resistivity_at_300_K_m_K_per_kW": 4.8, "conductivity_at_300_K_with_part_of_the_scattering_W_per_m_K": {"the change of mass alone": 166, "the change of the bonds alone": 184}, "other_conductivities_W_per_m_K": {"at 200 K": {"pure": 892, "with_defects": 174}, "at 400 K": {"pure": 306, "with_defects": 122}, "at 600 K": {"pure": 182, "with_defects": 93.6}, "with boundaries that limit free paths to 20 nm, at 300 K": {"pure": 37.5, "with_defects": 29.5}, "with boundaries that limit free paths to 100 nm, at 300 K": {"pure": 113, "with_defects": 63.8}, "with boundaries that limit free paths to 1000 nm, at 300 K": {"pure": 279, "with_defects": 96.5}}, "below_which_half_of_the_heat_is_carried_by_relaxation_times_at_300_K": {"frequency_THz": {"pure": 5.5}, "free_path_nm": {"pure": 510}}, "mean_scattering_rates_of_phonons_at_300_K_per_ns": {"2 THz": {"by_the_defects": 7.2, "by_their_mass_alone": 1.7, "by_their_bonds_alone": 0.88, "in_the_pure_crystal": 2.6}, "3 THz": {"by_the_defects": 1100, "by_their_mass_alone": 16, "by_their_bonds_alone": 6.3, "in_the_pure_crystal": 8.7}, "4 THz": {"by_the_defects": 110, "by_their_mass_alone": 190, "by_their_bonds_alone": 43, "in_the_pure_crystal": 7.2}, "6 THz": {"by_the_defects": 68, "by_their_mass_alone": 170, "by_their_bonds_alone": 300, "in_the_pure_crystal": 25}, "8 THz": {"by_the_defects": 110, "by_their_mass_alone": 70, "by_their_bonds_alone": 130, "in_the_pure_crystal": 32}, "12 THz": {"by_the_defects": 89, "by_their_mass_alone": 65, "by_their_bonds_alone": 47, "in_the_pure_crystal": 100}}}, "lowest_resonance": {"frequency_THz": 3.0}, "the_guest's_neighbours": [{"to": "4 C", "distance_Å": 2.27, "stretching_constant_eV_per_Å2": 10.7}], "Si's_neighbours_in_the_pure_crystal": [{"to": "4 C", "distance_Å": 1.89, "stretching_constant_eV_per_Å2": 10.1}], "principal_stiffnesses_against_moving_that_atom_alone_eV_per_Å2": {"La": [19.0, 19.0, 19.0], "Si in the pure crystal": [25.2, 25.2, 25.2]}}}, "agreement": "At 300 K, 1e20 of these defects per cm³ lower the mean conductivity by 68% in r²SCAN, 70% in HSE06 and 69% in PBEsol. So the methods agree closely on the added resistivity, whose largest value is 1.06 times the smallest. Beside that of the Si that it replaces, the guest's mean stiffness is 24% lower in r²SCAN, 25% lower in HSE06 and 25% lower in PBEsol. In every method the changes of mass and of the bonds scatter about equally. The lowest resonance is at 3.2 THz in r²SCAN, 3.1 THz in HSE06 and 3.0 THz in PBEsol.", "structure": {"host": {"cell_in_Å": {"r²SCAN": {"a": 4.354}, "HSE06": {"a": 4.344}, "PBEsol": {"a": 4.358}}, "sites_in_r²SCAN": [["Si", "4a", 0.0, 0.0, 0.0], ["C", "4c", 0.25, 0.25, 0.25]], "starting_structure": "a measured one from the Crystallography Open Database"}, "the_guest's_place_in_r²SCAN_as_fractions_of_the_cell": [0.0, 0.0, 0.0], "nearby_atoms_in_r²SCAN_in_Å_from_the_guest_with_x_along_a_and_y_in_the_plane_of_a_and_b": [["La", 0.0, 0.0, 0.0], ["C", 1.32, 1.32, 1.33], ["C", -1.33, -1.33, 1.33], ["C", -1.33, 1.32, -1.32], ["C", 1.32, -1.33, -1.32], ["Si", 2.23, 2.23, 0.04], ["Si", -2.23, -2.23, 0.04], ["Si", -2.23, 0.04, -2.23], ["Si", -0.04, 2.23, -2.23], ["Si", 2.23, 0.04, 2.23], ["Si", -0.04, -2.23, 2.23], ["Si", 2.23, -2.23, -0.04], ["Si", 0.04, -2.23, -2.23], ["Si", 2.23, -0.04, -2.23], ["Si", -2.23, 2.23, -0.04], ["Si", -2.23, -0.04, 2.23], ["Si", 0.04, 2.23, 2.23]]}, "notes": {"on all the methods": ["These values are for this defect alone, spread at random, with no clusters or precipitates. The higher concentrations may be far more than the crystal can dissolve.", "A charged defect comes with free carriers or with other defects that balance its charge, and their own scattering is left out, as is any heat that carriers conduct. For a shallow dopant, the free carriers can scatter more than the dopant does.", "The charge's pull on the ions is included only within the supercell. In 16 tests in r²SCAN, carrying it on to 11 Å by Coulomb's law typically raised the added resistivity by about 10% (from −4 to +21%), so it's probably a little low here, unless other charges screen that pull. The rates at the lowest frequencies typically rose by half, and at most nearly threefold, while some others fell. In 56 more tests it moved the lowest resonance by over 10% in about a tenth, and at most by a factor of two.", "Spin–orbit coupling is left out.", "In r²SCAN, the added resistivity at 1e20 per cm³ changes by 7.7% without the finest mesh of wavevectors, by relaxation times.", "In the small supercell, one k-point leaves a force of up to 0.41 eV/Å in r²SCAN on the structure that was relaxed with several. So the defect feels its periodic images strongly there, and the other methods' differences from r²SCAN are less sure.", "The pure crystal's own force constants and scattering rates were calculated once beforehand, in 93 core-hours, which the runs below leave out.", "VASP prints its BRMIX warning once in a charged cell's first, rough run, since that starts from neutral atoms' density. That one is harmless."], "on r²SCAN": ["Left free, it lost some of the symmetry of r²SCAN's structure in the small supercell, but gained only 1 meV by that. The single k-point lacks that symmetry too and is the likely cause, so it was relaxed again with the symmetry held, and that is the structure used."], "on PBEsol": ["Left free, it lost some of the symmetry of r²SCAN's structure in the small supercell, but gained under 1 meV by that. The single k-point lacks that symmetry too and is the likely cause, so it was relaxed again with the symmetry held, and that is the structure used."]}, "run_times": ["r²SCAN relaxation in VASP, 3 runs (64 to 216 atoms): 333 to 1,001 s each on 32 vCPUs (AMD EPYC, Intel Xeon).", "r²SCAN relaxation in VASP (64 atoms): 44 s on 16 vCPUs (AMD EPYC).", "r²SCAN force constants in VASP (64 atoms): 498 s on 16 vCPUs (Intel Xeon).", "the change in the force constants, and the supercell's stability, 4 runs: 1 to 2 s each on 4 vCPUs (AMD EPYC, Intel Xeon).", "r²SCAN force constants in VASP, 3 runs (216 atoms): 876 to 1,167 s each on 32 vCPUs (AMD EPYC).", "the T-matrix, and the Boltzmann equation in phono3py, 3 runs: 292 to 364 s each on 16 vCPUs (AMD EPYC, Intel Xeon).", "the scattering's phase shifts, for any resonances, 3 runs: 52 to 74 s each on 16 vCPUs (AMD EPYC, Intel Xeon).", "HSE06 relaxation in VASP (64 atoms): 211 s on 16 vCPUs (Intel Xeon).", "HSE06 force constants in VASP (64 atoms): 1,130 s on 16 vCPUs (AMD EPYC).", "PBEsol relaxation in VASP, 2 runs (64 atoms): 67 to 109 s each on 16 vCPUs (AMD EPYC, Intel Xeon).", "PBEsol force constants in VASP (64 atoms): 394 s on 16 vCPUs (Intel Xeon)."]}